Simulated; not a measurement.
{"defect": "a dangling bond on Si, backed by three N", "passivant": "H", "place": "2.3 Å into the amorphous Si₃N₄ from interface 1, Si₃N₄ under SiO₂", "stack": "SiO₂ on Si₃N₄ (model 2)", "series": ["one dangling bond's passivants (at H101, a dangling bond on Si, backed by three N) in a stack of SiO₂ on Si₃N₄ (model 2), by the passivant", "H on the dangling bonds in a stack of SiO₂ on Si₃N₄ (model 2)"], "model": "The clean cell has 264 atoms and is 11.3 × 11.3 Å in the plane. It repeats 14 Å of amorphous Si₃N₄ and 12 Å of amorphous SiO₂, with no vacuum. The two glasses are one small, fully bonded network, of about 2.8 g/cm³ in the nitride and 2.3 in the oxide. 11% of the nitride's atoms are H, which its band edges and permittivity leave out. The cell is one of 48 networks that were annealed by switching bonds under a model of springs, with 17 H atoms on chosen sorts of site. The learned potential PET-MAD relaxed the lowest, and r²SCAN chose among eight for a low energy, a clean gap and a usual density. The cell was aged until 47 anneals and pushes with PET-MAD proposed nothing that r²SCAN put 0.01 eV lower. r²SCAN then relaxed its atoms and its period. A real interface has many local structures, and this is only one.", "method": "Plane-wave PAW DFT in our DFT code, with waves that fade out about a cutoff of 510 eV and end at 561, the one k-point (¼, ¼, ¼) and 0.01 eV of Gaussian smearing. The meta-GGA r²SCAN and the screened hybrid HSE06 each relaxed all the atoms, at a fixed lattice. The learned potential PET-MAD, which knows no charge, relaxed 12 starts of the bare defect and 13 with the passivant, and proposed their forms. Rough neutral single points, and then the relaxed states' orbitals, suggested which charges could be stable with the Fermi level between about -0.2 and 4.7 eV on HSE06's scale below. No charge past ±4 was tried, nor past ±2 in a cell that differs from the clean one only by an O atom or an added H. r²SCAN relaxed the likeliest forms, and any that were built by rule, with the charge +1, 0 or −1 when bare and 0 with the passivant. In each charge that the passivated one held, it also relaxed any new form among the lowest two that another learned potential found from those forms and 32 or more distortions. HSE06 relaxed the lowest of them, and further starts. Each charge's lowest state was then solved again with a free spin and a search for lower electronic states. A charge counts only if it stays at the defect, and its periodic images are removed by this study's own solution of Komsa and Pasquarello's model for layered dielectrics. The single points are only of the charges that HSE06 holds. So small a cell can't show a shallow level. A layer's band edges are calculated apart, in the same functional on a k-mesh, and lined up by the potential at its inner atoms. They are the bulk material's, and lack a thin layer's confinement, though a monolayer's are those of the lone sheet. A crystal's have r²SCAN's shift from spin–orbit coupling, which nothing else has, and a glass's lie in the tails of its bands. No energy has vibrations or temperature.", "known_errors": "Against 10 measured activation energies of H₂'s reaction with dangling bonds and of the H's loss, with zero-point terms, HSE06 was 0.35 eV off on average (16% of their size). That missed our marks, but beat predicting no change between like cases. The others' mean misses were: HISS 0.36 eV (17%), r²SCAN 0.39 eV (18%). At the Si and Ge of a channel, its barriers counted from H₂ in the gas were on average 0.33 eV too low (21%), and its energies to free an H atom 0.48 eV too high (18%). Some of the measured barriers count from H₂ dissolved in the oxide, which could move that first error by 0.1 eV (6%) either way. Those are all in Si, SiGe, SiC or SiO₂, and no other material's, passivant's or step's energy was checked. r²SCAN's anharmonic X–H stretches were on average 2.6% from 12 measured ones, some of them on free surfaces. That failed our check, as it did no better between like cases than predicting no change. Against 10 measured levels of dangling bonds at Si and SiC under SiO₂, HSE06 was 0.58 eV off on average (28% of the gap). That failed our check, as it did no better between like cases than predicting no change. On Si its +1/0 levels were on average 0.31 eV too low (28%), and its 0/−1 levels 0.13 eV too high (12%). On SiC those of a C adatom over a second-layer C, which may not be the measured centre, were 2.01 eV too high (62%). Against 46 measured levels of main-group defects in bulk crystals, placed in the middle of such stacks' channels, HSE06 gave a value for 43, and was 0.13 eV off on average (7% of the gap). That missed our marks, but beat predicting no change between like cases. Against 24 measured levels of transition metals placed likewise, HSE06 was 0.18 eV off on average (13% of the gap). That passed our check. Against 9 measured levels in insulators, which are less surely assigned, HSE06 gave a value for 7, and was 0.54 eV off on average (8% of the insulator's calculated gap), mostly too low. That missed our marks, but beat predicting no change between like cases. Against 36 measured valence offsets at insulators, HSE06 was 0.73 eV off on average (36% of their size), mostly too low. That missed our marks, but beat predicting no change between like cases. HSE06's isotropic hyperfine couplings were a median of 22% from 9 measured ones. That missed our marks, but beat predicting no change between like cases. This stack's HSE06 barrier for holes from amorphous Si₃N₄ into amorphous SiO₂, as a mean over its interfaces, is 0.03 eV (1%) over one laboratory's measurement. At the nitride's K centre (a dangling bond on Si with three N behind it), HSE06 had the neutral's spin on that Si, as measured, at 6 of 6 sites, and the measured negative U at 2 of 6 sites (with no value at 1). The mean of its two levels was 1.22 eV too low (27% of the gap). This is no independent check. A 4×4 k-mesh moved r²SCAN's formation energies of seven defects by up to 0.03 eV (about 1%) in a stack on Si that is 12 Å wide, and a Si vacancy's by 0.18 eV (about 5%) in one of 11 Å. The search for forms had one round unless the method says two, and it can miss a lower one, above all in a glass. After one round, a harder search put some charge over 0.1 eV lower in r²SCAN in 18 of 70 random defects, by 0.55 eV on average (19% of those formation energies) and up to 1.3. After two, a third round did so in 8 of 50 others, by 0.47 eV on average (23% of those formation energies) and up to 1.0. A state with fewer than two unpaired electrons had our DFT code's light search for lower electronic states, and its standard one lowered none of 180 such states. In 139 defects, VASP's r²SCAN levels on the same structures differed by 0.02 eV on average (0.8% of the first layer's HSE06 gap). In 73 cases drawn at random, a wider search from another seed found a passivated form over 0.1 eV lower in r²SCAN for 21, by up to 3.44 eV (74% of its binding energy). In 69 cases, VASP's r²SCAN binding energy on the same structures differed by 0.03 eV on average (0.5%).", "notes": ["The passivated site is the clean stack's own, which was built round this H.", "In each charge the search preferred forms in which the passivant stays as a cap on that atom. One with other bonds can be lower.", "With the passivant: No other charge was run, as no form had an orbital at the defect that could take one in that range. This cell can't show a shallow level."], "conventions": "Edges, levels and orbitals count from each functional's own valence edge of amorphous Si₃N₄, where that layer comes nearest to the bare defect. A built-in field makes that edge vary with depth, which moves any energy that changes the charge. A binding energy is what it takes to remove the passivant, and a reaction energy is negative where passivation gives energy off. An energy at an edge or at mid-gap has the Fermi level there in amorphous Si₃N₄, and each defect in its lowest held charge. Atoms keep their numbers in the clean stack, added ones follow those, and z runs across the layers. Each near atom is at its periodic image nearest the defect, so a bond may cross the cell's edge. An IAO charge is an atom's charge in our DFT code's intrinsic atomic orbitals.", "band_edges_eV": {"HSE06": {"amorphous Si₃N₄": {"valence": 0.0, "conduction": 4.44}, "amorphous SiO₂": {"valence": -2.75, "conduction": 4.72}}, "HISS": {"amorphous Si₃N₄": {"valence": 0.0, "conduction": 5.27}, "amorphous SiO₂": {"valence": -2.96, "conduction": 5.58}}, "TASK": {"amorphous Si₃N₄": {"valence": 0.0, "conduction": 4.51}, "amorphous SiO₂": {"valence": -2.68, "conduction": 5.82}}, "r²SCAN": {"amorphous Si₃N₄": {"valence": 0.0, "conduction": 3.55}, "amorphous SiO₂": {"valence": -2.52, "conduction": 3.84}}}, "binding_energy_eV": {"against a free H atom": {"with both in charge 0": {"HSE06": 4.05, "HISS": 4.13, "r²SCAN": 4.06}, "at the valence edge": {"HSE06": 2.66, "HISS": 2.31, "r²SCAN": 3.39}, "at mid-gap": {"HSE06": 4.05, "HISS": 4.13, "r²SCAN": 4.06}, "at the conduction edge": {"HSE06": 2.29, "HISS": 2.19, "r²SCAN": 2.63}}}, "reaction_energy_at_mid-gap_eV": {"exchanging atoms with H₂ molecules": {"HSE06": -1.78, "HISS": -1.87, "r²SCAN": -1.72}}, "effect on the gap of amorphous Si₃N₄": {"bare, it has a deep level in the gap; with the passivant, it is neutral across the gap": ["HSE06", "HISS", "r²SCAN"]}, "lowest_held_charges_as_the_Fermi_level_rises_through_that_gap": {"bare": {"HSE06": ["+1", "0", "−1"], "HISS": ["+1", "0", "−1"], "TASK": ["+1", "0", "−1"], "r²SCAN": ["+1", "0", "−1"]}, "passivated": {"HSE06": ["0"], "HISS": ["0"], "r²SCAN": ["0"]}}, "charge_transition_levels_eV": {"bare": {"+1/0": {"HSE06": 1.39, "HISS": 1.82, "TASK": 0.89, "r²SCAN": 0.67}, "0/−1": {"HSE06": 2.69, "HISS": 3.33, "TASK": 2.51, "r²SCAN": 2.12}}, "passivated": "No deep level was found."}, "agreement_of_the_functionals": {"spread_of_the_binding_energy_at_mid-gap": "0.08 eV, or 2% of HSE06's binding energy", "all_give_the_reaction_with_the_elements_one_sign": true, "all_give_one_effect_on_the_gap": true}, "bare_at_mid-gap_in_HSE06": [{"charge": "0", "net_spin_moment_mu_B": 1, "atoms": [{"atom": "Si100", "bonds_angstrom": {"N30": 1.714, "N32": 1.779, "N62": 1.78}, "bond_angles_degrees": [97.9, 101.7, 113.3], "iao_charge": 1.12, "iao_charge_in_the_clean_stack": 1.27}], "largest_move_of_a_host_atom_angstrom": {"within 5 Å": 0.03, "beyond": 0.01}, "hirshfeld_spins": {"Si100": 0.63}, "hyperfine_couplings_MHz": [{"atom": "Si100", "isotope": "Si-29", "isotropic": -1200.6, "principal_values": [-1326.8, -1137.8, -1137.2]}, {"atom": "O219", "isotope": "O-17", "isotropic": -30.7, "principal_values": [-45.0, -23.6, -23.6]}, {"atom": "N32", "isotope": "N-14", "isotropic": 21.5, "principal_values": [18.6, 18.7, 27.2]}, {"atom": "N62", "isotope": "N-14", "isotropic": 21.3, "principal_values": [18.4, 18.6, 26.9]}], "localised_orbitals": [{"eV": 0.47, "spin": "up", "filling": 1.0, "share_on_the_near_atoms": 0.92, "largest_shares": {"Si100": 0.54}}, {"eV": 3.54, "spin": "down", "filling": 0.0, "share_on_the_near_atoms": 0.91, "largest_shares": {"Si100": 0.55}}], "included_correction_for_periodic_images_eV": 0.0}], "passivated_in_HSE06": [{"charge": "0", "net_spin_moment_mu_B": 0, "atoms": [{"atom": "Si100", "bonds_angstrom": {"H101": 1.461, "N30": 1.706, "N62": 1.766, "N32": 1.767}, "bond_angles_degrees": [98.8, 101.9, 110.0, 113.7, 113.9, 116.2], "iao_charge": 1.27, "iao_charge_in_the_clean_stack": 1.27}, {"atom": "H101", "bonds_angstrom": {"Si100": 1.461}, "iao_charge": -0.12, "iao_charge_in_the_clean_stack": -0.12}], "distances_across_the_defect_angstrom": {"Si100–H101": 1.46}, "largest_move_of_a_host_atom_angstrom": {"within 5 Å": 0.0, "beyond": 0.0}, "included_correction_for_periodic_images_eV": 0.0, "near_atoms_angstrom": {"H101": [-0.6, -0.12, -0.4], "Si100": [0.6, 0.12, 0.4], "N30": [0.93, 1.79, 0.45], "N62": [2.09, -0.42, -0.39], "N32": [0.51, -0.29, 2.11], "O219": [0.39, -2.22, 0.62], "Si124": [1.97, -2.03, 0.08], "H97": [0.04, 2.47, -1.43], "N3": [-1.91, 2.18, 0.17], "Si188": [-0.38, 2.81, 0.75], "Si158": [0.15, -1.96, 2.27], "H85": [1.44, 0.84, -2.77], "Si134": [2.48, 2.09, 1.03], "H83": [-3.1, -1.71, -0.7], "Si163": [1.51, 0.51, 3.28], "Si149": [3.65, 0.28, -0.83], "N76": [-3.04, 0.82, -2.25], "Si122": [-3.17, 1.98, -1.03], "H77": [-3.52, -0.07, -2.04]}}], "hydrogen's_vibrations_in_r²SCAN": {"charge": "0", "stretches_with_only_that_bond's_atoms_moving_per_cm": [{"bond": "Si100–H101", "length_angstrom": 1.461, "with_H": {"harmonic": 2327, "anharmonic_fundamental": 2260}, "with_D": {"harmonic": 1675, "anharmonic_fundamental": 1639}}], "harmonic_modes_of_its_H_with_all_other_atoms_held_per_cm": [778, 898, 2289], "their_zero_point_energy_eV": {"H": 0.246, "D": 0.174}}, "run_times": ["r²SCAN relaxation in our DFT code, 9 runs (263 to 264 atoms): 46 to 186 s each on 16 vCPUs (AMD EPYC, Intel Xeon).", "search of the defect's forms with the learned potential PET-MAD, 2 runs (263 to 264 atoms): 198 to 674 s each on 16 vCPUs (AMD EPYC).", "r²SCAN single point with a search for lower states in our DFT code, 5 runs (263 to 264 atoms): 84 to 254 s each on 16 vCPUs (AMD EPYC, Intel Xeon).", "r²SCAN rough single points on the proposed forms in our DFT code, 2 runs (263 to 264 atoms): 88 to 93 s each on 16 vCPUs (AMD EPYC, Intel Xeon).", "HSE06 relaxation in our DFT code, 4 runs (263 to 264 atoms): 16 to 22 s each on one H200.", "HSE06 single point with a search for lower states in our DFT code (264 atoms): 33 s on one H100.", "HSE06 single point with a search for lower states in our DFT code, 3 runs (263 atoms): 28 to 47 s each on one H200.", "HISS single point with a search for lower states in our DFT code, 4 runs (263 to 264 atoms): 40 to 77 s each on one H200.", "TASK single point with a search for lower states in our DFT code, 4 runs (263 to 264 atoms): 91 to 308 s each on 16 vCPUs (AMD EPYC, Intel Xeon).", "relaxations with a learned potential, and not DFT (264 atoms): 3 s on one shared H100.", "HSE06 relaxation in our DFT code (264 atoms): 325 s on 16 vCPUs (Intel Xeon).", "HSE06 single point with a search for lower states in our DFT code (264 atoms): 596 s on 32 vCPUs (Intel Xeon).", "HISS single point with a search for lower states in our DFT code (264 atoms): 629 s on 32 vCPUs (Intel Xeon).", "r²SCAN displacements of hydrogen in our DFT code (264 atoms): 252 s on 16 vCPUs (AMD EPYC)."]}